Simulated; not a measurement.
{"formula": "ScAlB3", "space_group": "Cmcm", "property": "electric field gradients and quadrupole couplings", "method": {"name": "r²SCAN", "program": "dft", "known_error": "In our tests on 74 crystals, 83 quadrupole couplings of various elements lay typically 10% from the measured ones, and within 25% four times in five, though small ones can be far off."}, "notes": ["The gradients are for atoms at rest. Vzz is the tensor's principal value of largest size. A coupling is the size of eQVzz/h, for the isotope's tabulated quadrupole moment Q (Stone, IAEA, INDC(NDS)-0833, 2021). A site's number counts its element's sites in the structure's order."], "caution": "Some of these results are doubtful; see the notes after them.", "structure": {"cell": {"a": 3.471, "b": 18.224, "c": 3.129}, "sites": [["Sc", "4c", 0, 0.0744, 0.25], ["Al", "4c", 0, 0.7953, 0.25], ["B", "4c", 0, 0.3765, 0.25], ["B", "4c", 0, 0.4758, 0.25], ["B", "4c", 0, 0.6749, 0.25]], "relaxed_in": "r²SCAN", "starting_structure": "a calculated one from the Alexandria database"}, "values": {"sites": {"Sc": {"Vzz_1e21_V_per_m2": -1.29, "asymmetry": 0.23, "isotope": "45Sc", "quadrupole_coupling_size_MHz": 6.84, "highest_NQR_line_MHz": 1.46}, "Al": {"Vzz_1e21_V_per_m2": -3.18, "asymmetry": 0.12, "Vzz_axis": "along b (towards a neighbouring B)", "isotope": "27Al", "quadrupole_coupling_size_MHz": 11.3, "highest_NQR_line_MHz": 3.37}, "B1": {"Vzz_1e21_V_per_m2": 0.43, "asymmetry": 0.09, "isotope": "11B", "quadrupole_coupling_size_MHz": 0.425, "highest_NQR_line_MHz": 0.213}, "B2": {"Vzz_1e21_V_per_m2": 0.38, "asymmetry": 0.84, "isotope": "11B", "quadrupole_coupling_size_MHz": 0.373, "highest_NQR_line_MHz": 0.208}, "B3": {"Vzz_1e21_V_per_m2": 0.57, "asymmetry": 0.89, "isotope": "11B", "quadrupole_coupling_size_MHz": 0.56, "highest_NQR_line_MHz": 0.315}}}, "ground_state": {"method": "r²SCAN", "program": "dft", "energy_above_hull_meV_per_atom": 30, "magnetic_order": "none"}, "notes_on_the_results": {"notes": ["By Löwdin's projections, Al's p orbital along the axis of Vzz holds 0.65 electrons, and the two across it 0.53 each on average. These counts move charge from anions to cations, so they compare only between sites with like neighbours, and to about 0.03 electron. In our tests an imbalance of under 0.2 electron followed the gradient poorly.", "At Sc, B1, B2 and B3, a coarser mesh of k-points may change the gradient by up to a quarter, or by 0.04 × 10²¹ V/m² where it is small.", "Where the asymmetry is near 1, Vzz's sign and axis say little."]}, "run_times": {"this_property": ["r²SCAN single point with electric field gradients, 2 runs (10 atoms): 7 s (1,980 k-points) and 12 s (4,000 k-points) on 16 vCPUs (AMD EPYC).", "r²SCAN single point (10 atoms, 880 k-points): 15 s on 4 vCPUs (AMD EPYC).", "Together these used 6.1 vCPU-minutes."]}}